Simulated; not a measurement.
{"what": "Modifying a surface, as before an etch: N replaced by 3 F, on bare ZrN(100)", "coverage": "6 exchanges in the cell, which is 7.2 per nm², or 3/4 for each (1×1) cell of the unreconstructed face", "series": "The coverage changes, through 1, 2, 4, 6 and 8 in the cell.", "method": "Plane-wave PAW DFT in our DFT code, with a smooth cutoff centred on 570 eV, a shifted 4×4 mesh, a dipole correction, and Gaussian smearing of 0.2 eV, extrapolated to zero. Slabs and gases were relaxed in r²SCAN+rVV10. RPBE and rev-vdW-DF2 are single points on the r²SCAN+rVV10 structures and lattice, and of those only rev-vdW-DF2 has dispersion. The cell keeps the untreated lattice, so a modified layer can be strained. Energies have no zero-point, thermal or spin–orbit terms, and none is a barrier. Each slab's energy had a search for lower electronic states, spin-polarised ones included. Each gas is the lowest of a few shapes, in each functional's own lowest spin, which needn't be the measured ground state.", "starting_surface": "Zr₃₂N₃₂, over 83.8 Å². The slab was cut from the bulk crystal, with 4 atomic layers. The lowest 2 are held at the bulk's places.", "search": "Basin hopping with short anneals, on the learned potentials PET-MAD-XS and PET-MAD-S (1.6), which have no spin, tried 20,433 structures, with the added atoms on the surface, in its bonds and beneath it. From the lowest, 200 more were tried on another learned potential. The lowest structures on like materials were also tried here, first on a learned potential. The surface's own atoms could move, but none was added or lost beyond the exchange, which fixes only the net composition. A structure didn't count if a molecule had come off, if two like added atoms had bonded, if one lay among the held atoms, or if it stood over 6 Å above the starting top. DFT calculated 20 of them and relaxed 7, with PET-MAD-S choosing the optimiser's steps. DFT ranked them without spin, apart from the few that had a search for lower states, and then tried 19 of the others again with spin. The lowest in this cell needn't be the real surface's form, nor one that it can reach.", "known_errors": "This surface's values haven't been checked against measurements. On elemental metals, r²SCAN+rVV10 overbound 14 measured adatoms by a mean 12% of their bonds (0.41 eV), and RPBE erred by 5%. Against nine measured enthalpies of reactions among main-group gases, the bare electronic energies were off by a mean 2% (0.16 eV) in r²SCAN+rVV10, 8% in RPBE, 5% in rev-vdW-DF2 and 2% in HSE06. Against four of tungsten's fluorides, which also lack spin–orbit coupling, r²SCAN+rVV10 overbound by a mean 7% (0.9 eV). Removal energies haven't been checked against measurements, and aren't etch rates. They can jump by several eV between coverages, with how well the hole heals. Of about 1,600 whose remaining atoms another calculation also reached, a fifth were over 10% lower with the rest in its lowest known form. RPBE's removal energies can be far below the others'. In one test each on Si, TiN and HfO₂, relaxing the slabs in RPBE at its own volume raised them by 1, 5 and 19% (up to 0.65 eV), which closed under a fifth of that difference. A second search, twice as hard and from another seed, ended over 0.05 eV a cell above or below the first in 3 of 78 plain overlayers, and in 33 of 76 rebuilt layers. Those 33 differed by a median 3% of the mean reaction energy (0.04 eV), and four by over 10%. On the same structures and one k-point, VASP differed from our DFT code by a mean 0.7% in both 173 reaction energies (0.01 eV) and 100 removal energies (0.03 eV). Lower structures can still have been missed. A rebuilt layer's shift of levels depends on the structure that its search ended in, which all the methods share. In 76 such layers a second search moved it by a mean 22% (0.24 eV) in r²SCAN+rVV10, and by up to 2 eV, with a change of sign. It moved 78 plain overlayers' shifts by a mean 4%, and seven of those by 0.05 to 0.5 eV.", "lowest_structure_in_r²SCAN+rVV10": "Back bonds broken in the cell, besides those of the atoms that were exchanged: 3. Added atoms that lie beneath a neighbour: 3. Atoms other than H, N, O, S and halogens that lie over 1.2 Å from the starting places that they best match: 3 Zr (up to 3.1 Å; 2 lifted by over 1.5 Å, and at most 2.6).", "reaction_energies_eV (negative is downhill)": [{"reaction": "N(surface) + 3 HF(g) → 3 F(surface) + NH₃(g)", "mean_from_the_starting_surface": {"r²SCAN+rVV10": -4.12, "RPBE": -3.05, "rev-vdW-DF2": -3.51}, "methods_on_its_sign": "they agree", "mean_from_4_to_6_in_the_cell": {"r²SCAN+rVV10": -3.76, "RPBE": -2.28, "rev-vdW-DF2": -3.03}}, {"reaction": "N(surface) + 3/2 F₂(g) → 3 F(surface) + 1/2 N₂(g)", "mean_from_the_starting_surface": {"r²SCAN+rVV10": -11.56, "RPBE": -10.34, "rev-vdW-DF2": -10.8}, "methods_on_its_sign": "they agree"}], "taking_off_an_atom": {"about": "The energy to take one atom of the surface into the gas, alone or with ligands from within 5 Å. PET-MAD-S ranked up to 12 unlike atoms that have enough within that reach, mostly with only their own and the nearest others, and DFT relaxed what the easiest of those left behind. That had no further search, so each value is an upper bound on its reaction's energy in this cell. A lone atom was taken from a modified site. Bonds and moves are net changes, since a like atom can drop into the hole. Only these products were tried.", "from_this_surface": [{"leaves_as": "ZrF(g)", "its_unpaired_electrons_in_r²SCAN+rVV10": 3, "energy_eV": {"r²SCAN+rVV10": 6.06, "RPBE": 3.55, "rev-vdW-DF2": 5.65}, "methods_on_the_sign": "they agree", "bonds_cut": {"Zr–Zr": 1, "Zr–F": 6}, "net_bonds_gained_by_the_rest": {"Zr–F": 4, "Zr–N": -1}, "its_ligands": "It had 1 of its 1 ligand already.", "atoms_tried": 8, "largest_move_of_the_rest_Å": 4.18, "doubts": ["Some of these results are doubtful; see the notes after them."], "notes_on_the_results": {"doubts": ["In r²SCAN+rVV10 the program warned of: density in vacuum.", "In RPBE the program warned of: density in vacuum.", "In rev-vdW-DF2 the program warned of: density in vacuum."]}}, {"leaves_as": "ZrF₄(g)", "its_unpaired_electrons_in_r²SCAN+rVV10": 0, "energy_eV": {"r²SCAN+rVV10": 3.07, "RPBE": -0.5, "rev-vdW-DF2": 2.07}, "methods_on_the_sign": "they disagree, though the two with dispersion agree", "bonds_cut": {"Zr–Zr": 1, "Zr–F": 6}, "its_ligands": "It had 4 of its 4 ligands already.", "atoms_tried": 8, "largest_move_of_the_rest_Å": 1.34, "doubts": ["Some of these results are doubtful; see the notes after them."], "notes_on_the_results": {"doubts": ["In r²SCAN+rVV10 the program warned of: density in vacuum.", "In RPBE the program warned of: density in vacuum."]}}, {"leaves_as": "NF₃(g)", "its_unpaired_electrons_in_r²SCAN+rVV10": 0, "energy_eV": {"r²SCAN+rVV10": 18.58, "RPBE": 16.02, "rev-vdW-DF2": 17.51}, "methods_on_the_sign": "they agree", "bonds_cut": {"Zr–N": 5, "Zr–F": 6}, "net_bonds_gained_by_the_rest": {"Zr–Zr": 1}, "its_ligands": "It had none of its 3 ligands, and took 3 from other atoms.", "atoms_tried": 2, "largest_move_of_the_rest_Å": 0.67, "doubts": ["Some of these results are doubtful; see the notes after them."], "notes_on_the_results": {"doubts": ["It's magnetic in r²SCAN+rVV10 (1.5 μB over all atoms) but hardly or not at all in rev-vdW-DF2, so that may be r²SCAN's known excess of magnetism.", "In RPBE the program warned of: density in vacuum."]}}], "from_the_starting_surface": [{"leaves_as": "Zr(g)", "its_unpaired_electrons_in_r²SCAN+rVV10": 4, "energy_eV": {"r²SCAN+rVV10": 8.88, "RPBE": 8.31, "rev-vdW-DF2": 9.48}, "methods_on_the_sign": "they agree", "bonds_cut": {"Zr–N": 5}, "atoms_tried": 1, "largest_move_of_the_rest_Å": 0.18}]}, "the_modified_layer": {"about": "All in r²SCAN+rVV10, as means over each group. For the surface's own atoms, two numbers are the values before and after the modification. Bonds are judged by distance. A back bond joins two of the starting surface's atoms, other than H and terminal groups, and counts as broken once it's 25% longer or another atom has gone into it. ICOHP (more negative for a stronger covalent bond, and not a bond energy) and the bond order ICOBI come from our DFT code's own, still provisional projection, and compare only between bonds of the same elements. Bader's charges are left out where their basins are in doubt. Löwdin's depend on the projection, and show only trends.", "added_atoms": [{"atoms": "10 F, bonded to 2 Zr", "height_over_those_Å": 0.94, "Bader_charge_e": -0.75, "Löwdin_charge_e": -0.45, "F–Zr": {"length_Å": 2.125, "range_Å": [2.01, 2.28], "ICOHP_eV": -3.7, "ICOBI": 0.41}}, {"atoms": "2 F, bonded to 1 Zr", "height_over_those_Å": 1.49, "Bader_charge_e": -0.66, "Löwdin_charge_e": -0.4, "F–Zr": {"length_Å": 1.886, "ICOHP_eV": -7.14, "ICOBI": 0.92}}, {"atoms": "2 F, bonded to 3 Zr", "height_over_those_Å": 0.55, "Bader_charge_e": -0.81, "Löwdin_charge_e": -0.46, "F–Zr": {"length_Å": 2.247, "range_Å": [2.17, 2.37], "ICOHP_eV": -2.58, "ICOBI": 0.25}}, {"atoms": "2 F, bonded to 2 Zr, with at least one of those over 0.6 Å above it", "height_over_those_Å": -1.05, "Bader_charge_e": -0.76, "Löwdin_charge_e": -0.48, "F–Zr": {"length_Å": 2.124, "range_Å": [2.07, 2.16], "ICOHP_eV": -3.54, "ICOBI": 0.38}}, {"atoms": "1 F, bonded to 3 Zr, with at least one of those over 0.6 Å above it", "height_over_those_Å": 0.26, "Bader_charge_e": -0.8, "Löwdin_charge_e": -0.43, "F–Zr": {"length_Å": 2.21, "range_Å": [2.18, 2.25], "ICOHP_eV": -2.82, "ICOBI": 0.28}}, {"atoms": "1 F, bonded to 4 Zr", "height_over_those_Å": 0.39, "Bader_charge_e": -0.83, "Löwdin_charge_e": -0.46, "F–Zr": {"length_Å": 2.343, "range_Å": [2.25, 2.49], "ICOHP_eV": -2.02, "ICOBI": 0.2}}], "lowest_and_highest_added_atom_over_the_starting_top_Å": [-0.29, 4.18], "mean_distance_to_the_nearest_like_added_atom_Å": {"F": 2.47}, "the_surface's_atoms": [{"atoms": "4 Zr, bonded to 1 F of the added atoms", "rise_Å": -0.1, "Bader_charge_e": [1.91, 2.06], "change_of_Löwdin_charge_e": 0.14, "back_bonds_an_atom": {"before": 6.0, "kept": 5.0, "lost_in_the_exchange": 1.0}, "kept_back_bonds": {"to": "N", "length_Å": [2.288, 2.267], "ICOHP_eV": [-3.19, -3.57], "ICOBI": [0.429, 0.514]}}, {"atoms": "1 Zr, bonded to 2 F of the added atoms", "rise_Å": 0.06, "Bader_charge_e": [2.0, 1.73], "change_of_Löwdin_charge_e": 0.01, "back_bonds_an_atom": {"before": 5.0, "kept": 3.0, "lost_in_the_exchange": 2.0}, "kept_back_bonds": {"to": "N", "length_Å": [2.251, 2.3], "ICOHP_eV": [-3.76, -3.25], "ICOBI": [0.599, 0.513]}}, {"atoms": "2 Zr, bonded to 3 F of the added atoms", "rise_Å": 0.11, "Bader_charge_e": [1.99, 1.92], "change_of_Löwdin_charge_e": 0.06, "back_bonds_an_atom": {"before": 5.0, "kept": 2.5, "lost_in_the_exchange": 2.5}, "kept_back_bonds": {"to": "N", "length_Å": [2.242, 2.179], "ICOHP_eV": [-3.8, -4.39], "ICOBI": [0.608, 0.678]}}, {"atoms": "1 Zr, bonded to 4 F of the added atoms", "rise_Å": 0.19, "Bader_charge_e": [1.99, null], "change_of_Löwdin_charge_e": 0.24, "back_bonds_an_atom": {"before": 5.0, "kept": 2.0, "lost_in_the_exchange": 3.0}, "kept_back_bonds": {"to": "N", "length_Å": [2.23, 2.232], "ICOHP_eV": [-3.85, -3.89], "ICOBI": [0.62, 0.615]}}, {"atoms": "1 Zr, bonded to 5 F of the added atoms", "rise_Å": 0.24, "Bader_charge_e": [2.0, 2.21], "change_of_Löwdin_charge_e": 0.4, "back_bonds_an_atom": {"before": 5.0, "kept": 2.0, "lost_in_the_exchange": 3.0}, "kept_back_bonds": {"to": "N", "length_Å": [2.229, 2.345], "ICOHP_eV": [-3.85, -3.13], "ICOBI": [0.621, 0.497]}}, {"atoms": "1 lifted Zr, bonded to 5 F of the added atoms", "rise_Å": 2.26, "Bader_charge_e": [1.99, 2.72], "change_of_Löwdin_charge_e": 0.79, "back_bonds_an_atom": {"before": 5.0, "kept": 1.0, "broken": 1.0, "lost_in_the_exchange": 3.0}, "kept_back_bonds": {"to": "N", "length_Å": [2.294, 2.187], "ICOHP_eV": [-3.57, -4.49], "ICOBI": [0.554, 0.713]}}, {"atoms": "1 Zr, bonded to 6 F of the added atoms", "rise_Å": 0.94, "Bader_charge_e": [1.99, 2.28], "change_of_Löwdin_charge_e": 0.61, "back_bonds_an_atom": {"before": 5.0, "kept": 0.0, "broken": 1.0, "lost_in_the_exchange": 4.0, "new": {"Zr": 1.0}}}, {"atoms": "1 lifted Zr, bonded to 7 F of the added atoms", "rise_Å": 2.58, "Bader_charge_e": [1.99, 2.87], "change_of_Löwdin_charge_e": 0.95, "back_bonds_an_atom": {"before": 5.0, "kept": 0.0, "broken": 1.0, "lost_in_the_exchange": 4.0}}], "broken_back_bonds_in_the_cell": 3}, "levels_eV": {"work_function_before_and_after": {"r²SCAN+rVV10": [2.29, 5.05], "RPBE": [2.13, 4.89], "rev-vdW-DF2": [2.72, 5.26]}, "its_change": {"r²SCAN+rVV10": 2.76, "RPBE": 2.76, "rev-vdW-DF2": 2.54}}, "other_structures": {"others_that_r²SCAN+rVV10_relaxed_to_within_0.01_to_0.2_eV_a_cell": 2}, "structure": {"about": "Relaxed in r²SCAN+rVV10, in Cartesian Å, and without its 32 deepest atoms.", "cell": [[9.154, 0.0, 0.0], [0.0, 9.154, 0.0], [0.0, 0.0, 26.0]], "added": ["F 6.04 4.27 13.10", "F 6.84 6.73 12.36", "F 6.96 0.64 12.26", "F 4.31 5.80 11.53", "F 4.89 8.34 10.97", "F 8.22 4.64 10.92", "F 8.99 8.45 10.83", "F 6.41 2.90 10.79", "F 2.85 3.63 10.48", "F 1.29 5.56 10.40", "F 3.20 1.02 10.31", "F 6.73 6.51 10.01", "F 2.68 7.61 9.65", "F 4.98 4.56 9.62", "F 4.69 2.10 8.70", "F 4.67 6.89 8.67", "F 9.08 6.89 8.67", "F 7.11 4.44 8.63"], "others": ["Zr 6.23 4.91 11.35", "Zr 6.94 8.36 11.03", "Zr 3.18 5.57 9.71", "N 6.75 0.09 9.04", "Zr 4.35 9.04 9.01", "N 0.05 2.33 8.96", "Zr 0.09 4.55 8.96", "Zr 7.05 2.21 8.89", "Zr 2.22 2.31 8.88", "Zr 0.00 0.08 8.83", "N 4.57 9.13 6.75", "N 6.85 2.29 6.72", "N 9.15 4.60 6.71", "Zr 6.84 9.07 6.68", "N 2.32 2.32 6.65", "N 0.01 9.11 6.61", "Zr 0.02 2.29 6.60", "N 2.29 6.89 6.58", "Zr 2.34 4.64 6.58", "N 4.61 4.57 6.57", "N 6.87 6.86 6.56", "Zr 2.31 9.12 6.53", "Zr 0.01 6.85 6.49", "Zr 4.58 6.81 6.49", "Zr 6.81 4.65 6.47", "Zr 4.58 2.33 6.46"]}, "run_times": ["r²SCAN+rVV10 relaxation of the starting surface in our DFT code, with other functionals' single points (64 atoms): 1,320 s on 16 vCPUs (AMD EPYC).", "r²SCAN+rVV10 relaxations of a gas in our DFT code, with other functionals' single points, 8 runs (1 to 5 atoms): 56 to 2,226 s each on 8 vCPUs (AMD EPYC, Intel Xeon).", "relaxations with the treatment undone, on the learned potential PET-MAD-S (1.6): 55 s on 32 vCPUs (AMD EPYC 9755).", "r²SCAN+rVV10 relaxations of the surfaces that products leave behind, in our DFT code, with other functionals' single points, 3 runs (63 to 74 atoms): 654 to 4,796 s each on 32 vCPUs (AMD EPYC, AMD EPYC 9755, Intel Xeon).", "basin hopping on the learned potentials PET-MAD-XS and PET-MAD-S (1.6), 2 runs (76 atoms): 2,190 to 2,840 s each on 16 vCPUs (AMD EPYC).", "random changes to structures, with no calculation: 9 s on 4 vCPUs (Intel Xeon).", "relaxations with a learned potential, and not DFT, 2 runs (76 atoms): 1 to 19 s each on one shared H100.", "r²SCAN+rVV10 relaxations of a coverage's candidates in our DFT code, with other functionals' single points, 2 runs (76 atoms): 1,962 to 5,396 s each on 32 vCPUs (AMD EPYC)."]}